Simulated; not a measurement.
{"formula": "Ag5Al3", "space_group": "C2/m", "property": "phonon-limited electrical resistivity", "method": {"name": "Harmonic phonons and their coupling to the electrons by linear response in r²SCAN, without spin–orbit coupling, and then the Boltzmann equation, whose result our own script scales to the converged plasma energy", "program": "dft", "known_error": "In our tests it gave 0.35 to 1.6 times the measured resistivities of 37 compounds, and typically 0.85 times."}, "notes": ["The mesh of phonons stands for a supercell 11 Å wide. The electrons' smearing of 0.4 eV, with which the phonons were calculated, can hide a weak charge-density wave. For the sums over the Fermi surface, the phonons and their coupling were interpolated onto a much denser mesh.", "The resistivity that is given without an axis is the inverse of the conductivity's mean over directions, the mean free path is a mean too, and the plasma energy a root mean square.", "In our tests on 20 superconductors, λ in r²SCAN was typically 1.5 times the value inferred from experiment."], "caution": "Some of these results are doubtful; see the notes after them.", "values": {"resistivity_300K_microohm_cm": 7.5, "principal_resistivity_300K_microohm_cm": [7.2, 7.4, 7.8], "directions_of_principal_resistivity": ["along b", "at 17° to a", "at 20° to c"], "resistivity_rise_300K_percent_per_K": 0.36, "resistivity_77K_microohm_cm": 1.2, "resistivity_of_8nm_wire_along_best_of_three_axes_300K_microohm_cm": 18, "current_weighted_mean_free_path_300K_nm": 18, "drude_lifetime_300K_fs": 15, "electronic_thermal_conductivity_by_wiedemann_franz_300K_W_per_m_K": 98, "plasma_energy_eV": 6.7, "principal_plasma_energy_eV": [6.4, 6.6, 7.0], "directions_of_principal_plasma_energy": ["at 16° to c", "along b", "at 22° to a"], "root_mean_square_fermi_speed_1e6_m_per_s": 1.09, "states_of_both_spins_at_fermi_level_per_eV_per_atom": 0.24, "electron_phonon_coupling_lambda": 0.28, "transport_electron_phonon_coupling": 0.29, "phonon_energy_below_which_half_of_the_transport_coupling_lies_meV": 12, "phonon_energy_below_which_half_of_the_resistivity_at_77K_lies_meV": 9.7}, "structure": {"cell": {"a": 11.978, "b": 2.92, "c": 9.495, "beta": 127.51}, "sites": [["Ag", "2a", 0, 0, 0], ["Ag", "4i", 0.1174, 0, 0.3719], ["Ag", "4i", 0.2354, 0, 0.7474], ["Al", "2d", 0, 0.5, 0.5], ["Al", "4i", 0.3764, 0, 0.119]], "relaxed_in": "r²SCAN", "starting_structure": "a calculated one from the Alexandria database"}, "ground_state": {"method": "r²SCAN", "program": "dft", "energy_above_hull_meV_per_atom": 19, "magnetic_order": "none"}, "notes_on_the_results": {"notes": ["In μΩ cm, the resistivity is 1207 times the transport coupling, λ_tr, over the square of the plasma energy in eV, times 0.95 for how fully 300 K excites the phonons, and times 0.98 for the rest: the current favours the states that scatter least, and the bands change within kT of the Fermi level. The rise with temperature and the value at 77 K are by Ziman's formula, which at 77 K lay 10 to 80% above the full Boltzmann equation in our tests.", "The wire is a square one along b, the best of three directions at right angles, whose walls scatter every electron diffusely. Wires in other directions may differ: in our two tests on cubic metals, they gave up to 7% more in NiAl, and about twice as much in ReO₃.", "The mean free path isn't scaled to the converged plasma energy, and its convergence with the mesh for the Fermi surface wasn't checked. With an eighth of the points on the mesh for the Fermi surface, the resistivity comes out within 1%, and the wire's differs by under 1%. The full mesh's density of states is within 3% of the converged one. The phonons' own mesh wasn't refined. At q = (0, 0, 0.5), q = (0.5, 0.5, 0) and q = (1, 0, −0.5) in the reciprocal axes of the cell that is given, where a distortion would double the primitive cell, the phonons are merely interpolated, so an instability there could be missed."]}, "run_times": {"this_property": ["r²SCAN single point (8 atoms, 81 k-points): 7 s on 4 vCPUs (Intel Xeon).", "r²SCAN single point (8 atoms, 735 k-points): 11 s on 16 vCPUs (Intel Xeon).", "r²SCAN relaxation, 2 runs (8 atoms): 8 s (300 k-points, 5 steps) and 17 s (735 k-points, 4 steps) on 16 vCPUs (Intel Xeon).", "r²SCAN DFPT electron–phonon coupling with its ground state, Boltzmann resistivity and Eliashberg equations (8 atoms, 432 k-points, 16-point q-mesh, 8,192-point fine k- and q-mesh): 78 min on 60 vCPUs (Intel Xeon).", "Together these used 79 vCPU-hours."]}}